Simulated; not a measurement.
{"formula": "Ca2GeO4", "space_group": "I4/mmm", "property": "effective masses", "method": {"name": "r²SCAN without spin–orbit coupling or phonons, as the bare bands' conductivity masses, averaged over each edge's carriers at 300 K", "program": "The DFT code and BoltzTraP2 26.3.1", "known_error": "In our tests against HSE06 with spin–orbit coupling, r²SCAN's mean masses were 8% off for the electrons of 12 semiconductors and 13% off for the holes of nine, which were mostly too light."}, "notes": ["A carrier's mass is the harmonic mean over directions.", "The distance to the next band is the least at one k-point, among the states within 0.1 eV of the edge.", "Coordinates of k are in the reciprocal axes of the conventional cell.", "The remaining notes are on the crystal's structure and ground state.", "A real form can lie above another if it is made at high pressure or temperature. DFT can also misrank two forms, as r²SCAN puts rutile above anatase, and hcp Co above bcc.", "The gap in r²SCAN is typically 20 to 30% too narrow, by our tests."], "structure": {"cell": {"a": 3.73, "c": 11.706}, "sites": [["Ca", "4e", 0, 0, 0.3543], ["Ge", "2a", 0, 0, 0], ["O", "4c", 0, 0.5, 0], ["O", "4e", 0, 0, 0.1614]], "relaxed_in": "r²SCAN", "starting_structure": "a calculated one from the Materials Project"}, "values": {"electron_mass_mₑ": 0.46, "electron_masses_by_direction_mₑ": {"in the ab plane": 0.4, "along c": 0.63}, "electron_density_of_states_mass_mₑ": 0.46, "effective_density_of_conduction_states_at_300_K_per_cm3": 7.7e+18, "conduction_bottom_at": "Γ", "distance_to_the_next_conduction_band_eV": 1.47, "hole_mass_mₑ": 1.4, "hole_masses_by_direction_mₑ": {"in the ab plane": 2.3, "along c": 0.8}, "hole_density_of_states_mass_mₑ": 3.0, "effective_density_of_valence_states_at_300_K_per_cm3": 1.3e+20, "valence_top_at": "zone-boundary point k = (0.5, 0.5, 0)", "distance_to_the_next_valence_band_eV": 0.16}, "ground_state": {"method": "r²SCAN", "program": "dft", "energy_above_hull_meV_per_atom": 99, "magnetic_order": "none"}, "notes_on_the_results": {"notes": ["The remaining notes are on the crystal's structure and ground state.", "The crystal lies 99 meV per atom above another structure of this formula, a measured one (COD 2104154) in space group Pnma."]}, "run_times": {"this_property": ["r²SCAN single point with band energies, 6 runs (7 atoms, 100 k-points): from 4 s (bands at 87 k-points) to 10 s (bands at 240 k-points) on 4 vCPUs (AMD EPYC), summing to 44 s.", "BoltzTraP2, band interpolation and Boltzmann transport (7 atoms, 4 bands, 505 irreducible k-points): 40 s on 4 vCPUs (AMD EPYC).", "Together these used 5.6 vCPU-minutes."]}}